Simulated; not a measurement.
{"formula": "Li4PbCoO6", "space_group": "C2", "property": "band gap", "method": {"name": "HSE06, without phonons or spin–orbit coupling, but for the values that name the coupling", "program": "dft", "known_error": "In our tests on 44 magnetic insulators of 3d metals, HSE06 missed the measured gap, mostly an edge of absorption, by 0.7 eV on average, and was usually too wide."}, "notes": ["Whether the gap is direct is judged in the zone of the magnetic cell, which is twice as large as the crystal's primitive cell and folds its bands.", "Excitations within a partly filled d shell can absorb light far below this gap.", "That is with the moments along c, and is only an estimate, since a magnet's band edges may be other states in the two methods.", "The remaining notes are on the crystal's structure and ground state.", "r²SCAN+U can choose the wrong magnetic order, or give one to a crystal that really has none."], "values": {"band_gap_eV": 2.91, "gap_type": "indirect", "least_direct_gap_eV": 3.05, "band_gap_with_spin_orbit_eV": 2.9, "sizes_of_the_largest_moments_within_atomic_spheres_μB": {"Co": 1.07}}, "structure": {"cell": {"a": 5.179, "b": 9.178, "c": 5.069, "beta": 108.09}, "sites": [["Li", "2a", 0, 0, 0], ["Li", "2a", 0, 0.2827, 0], ["Li", "2a", 0, 0.6147, 0], ["Li", "2b", 0, 0.4688, 0.5], ["Pb", "2b", 0, 0.8033, 0.5], ["Co", "2b", 0, 0.1335, 0.5], ["O", "4c", 0.2298, 0.1333, 0.2739], ["O", "4c", 0.2164, 0.2793, 0.7316], ["O", "4c", 0.2201, 0.9866, 0.7323]], "relaxed_in": "r²SCAN+U (U = 2.3 eV on Co)", "starting_structure": "a calculated one from the Open Quantum Materials Database"}, "ground_state": {"method": "r²SCAN+U", "program": "dft", "energy_above_hull_meV_per_atom": 30, "band_gap_eV": 1.85, "band_gap_with_spin_orbit_eV": 1.84, "magnetic_order": "antiferromagnetic"}, "notes_on_the_results": {"notes": ["The gap with spin–orbit coupling is HSE06's, less the 0.01 eV that the coupling takes from the gap in r²SCAN+U on this structure."]}, "run_times": {"this_property": ["HSE06 single point with band energies (24 atoms, 32 k-points, bands at 6 k-points, spin-polarised): 53 s on 16 vCPUs (AMD EPYC)."]}}